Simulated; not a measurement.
{"formula": "RbCdInF6", "space_group": "Imma", "property": "band gap", "method": {"name": "HSE06, without phonons or spin–orbit coupling, but for the values that name the coupling", "program": "dft"}, "values": {"band_gap_eV": 5.37, "gap_type": "direct", "valence_top_at": "Γ", "conduction_bottom_at": "Γ", "least_direct_gap_eV": 5.37, "band_gap_with_spin_orbit_eV": 5.36}, "structure": {"cell": {"a": 7.651, "b": 7.99, "c": 11.294}, "sites": [["Rb", "4e", 0, 0.25, 0.5858], ["Cd", "4c", 0.25, 0.25, 0.25], ["In", "4a", 0, 0, 0], ["F", "4e", 0, 0.25, 0.3398], ["F", "4e", 0, 0.25, 0.9449], ["F", "16j", 0.1965, 0.0418, 0.1212]], "relaxed_in": "r²SCAN", "starting_structure": "a calculated one from the Alexandria database"}, "ground_state": {"method": "r²SCAN", "program": "dft", "energy_above_hull_meV_per_atom": 56, "band_gap_eV": 4.08, "magnetic_order": "none"}, "notes_on_the_results": {"notes": ["The gap with spin–orbit coupling is HSE06's, less the 0.01 eV that the coupling takes from the gap in r²SCAN on this structure."], "on_the_method": {"known_error": "In our tests on ten ionic halides to which it gave 4 to 6 eV, HSE06 was 1.1 to 2.6 eV narrower than the measured band gap."}}, "run_times": {"this_property": ["HSE06 single point with band energies (18 atoms, 16 k-points, bands at 2 k-points): 22 s on 16 vCPUs (Intel Xeon).", "r²SCAN+SOC single point with band energies (18 atoms, 3×3×3 k-mesh, with a search for the band edges over many further k-points): 17 s on 16 vCPUs (Intel Xeon).", "Together these used 10 vCPU-minutes.", "Of these, the runs added for a study of the band edges with spin–orbit coupling (methods run: r²SCAN+SOC) used 4.5 vCPU-minutes.", "A calculation may also rest on runs that weren't added for it."]}}